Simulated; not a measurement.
{"series": "added Br (3/2 for each (1×1) cell), on bare fcc (110) faces of the class: metal", "what_changes": "the material, and with it the slab's cell and thickness", "about": "These values are gathered from the members' own records, and the series may have further members that aren't given here. A pair of members is compared in the methods that have both. The methods disagree on it if two put it in opposite orders, each by more than any stated margin, and it's otherwise too close to tell if one is within that margin. Signs are counted likewise. A percentage is null where the mean size is within the margin. Agreement between methods doesn't show that they're right.", "quantities": [{"quantity": "the mean energy of 1/2 Br₂(g) → Br(surface), in eV", "methods_and_checks": ["r²SCAN+rVV10, on the lowest structures that a search on learned potentials and DFT's relaxations found. A mean or a change counts from the starting surface. RPBE and rev-vdW-DF2 are single points on the r²SCAN+rVV10 structures and lattice, and of those only rev-vdW-DF2 has dispersion. The cell keeps the untreated lattice, so a modified layer can be strained. Energies have no zero-point, thermal or spin–orbit terms, and none is a barrier. Against measurements, r²SCAN+rVV10 overbound atoms on metals by a mean 12% of their bonds (28% for halogens), where RPBE erred by 5%, and its shifts of levels were off by 38%. Both missed our marks."], "members": [{"member": "bare Al(110), at 13.3 per nm²", "note": "Back bonds broken in the cell: 20. Added atoms that lie beneath a neighbour: 5. Atoms other than H, N, O, S and halogens that lie over 1.2 Å from the starting places that they best match: 3 Al (up to 5.6 Å; 3 lifted by over 1.5 Å, and at most 4.0).", "r²SCAN+rVV10": -1.99, "RPBE": -1.5, "rev-vdW-DF2": -1.84}, {"member": "bare Cu(110), at 16.7 per nm²", "note": "Back bonds broken in the cell: 26. Added atoms that lie beneath a neighbour: 2. Atoms other than H, N, O, S and halogens that lie over 1.2 Å from the starting places that they best match: 4 Cu (up to 6.0 Å; 4 lifted by over 1.5 Å, and at most 4.7). Its own record lists a doubt.", "r²SCAN+rVV10": -1.48, "RPBE": -0.86, "rev-vdW-DF2": -1.25}], "agreement": {"margin": 0.03, "all methods": {"on_each_member's_sign": {"agree": 2, "disagree": 0}, "on_each_pair's_order": {"agree": 1, "disagree": 0}}, "RPBE against r²SCAN+rVV10": {"on_each_member's_sign": {"agree": 2, "disagree": 0}, "on_each_pair's_order": {"agree": 1, "disagree": 0}, "mean_difference": 0.555, "mean_absolute_difference_as_percent_of_the_mean_size": 32.0, "mean_absolute_difference_in_changes_between_members_as_percent_of_their_mean_size": 25.5}, "rev-vdW-DF2 against r²SCAN+rVV10": {"on_each_member's_sign": {"agree": 2, "disagree": 0}, "on_each_pair's_order": {"agree": 1, "disagree": 0}, "mean_difference": 0.19, "mean_absolute_difference_as_percent_of_the_mean_size": 11.0, "mean_absolute_difference_in_changes_between_members_as_percent_of_their_mean_size": 15.7}}}, {"quantity": "the change of the work function, in eV", "methods_and_checks": ["r²SCAN+rVV10, on the lowest structures that a search on learned potentials and DFT's relaxations found. A mean or a change counts from the starting surface. RPBE and rev-vdW-DF2 are single points on the r²SCAN+rVV10 structures and lattice, and of those only rev-vdW-DF2 has dispersion. The cell keeps the untreated lattice, so a modified layer can be strained. Energies have no zero-point, thermal or spin–orbit terms, and none is a barrier. Against measurements, r²SCAN+rVV10 overbound atoms on metals by a mean 12% of their bonds (28% for halogens), where RPBE erred by 5%, and its shifts of levels were off by 38%. Both missed our marks. A rebuilt layer's shift of levels depends on the structure that its search ended in, which all the methods share. In 76 such layers a second search moved it by a mean 22% (0.24 eV) in r²SCAN+rVV10, and by up to 2 eV, with a change of sign. It moved 78 plain overlayers' shifts by a mean 4%, and seven of those by 0.05 to 0.5 eV."], "members": [{"member": "bare Al(110), at 13.3 per nm²", "r²SCAN+rVV10": 1.38, "RPBE": 1.33, "rev-vdW-DF2": 1.33}, {"member": "bare Cu(110), at 16.7 per nm²", "note": "Its own record lists a doubt.", "RPBE": 1.33, "rev-vdW-DF2": 1.22}]}]}